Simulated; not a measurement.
{"formula": "KYP2O7", "space_group": "Cmcm", "property": "band gap", "method": {"name": "HSE06, without phonons or spin–orbit coupling, but for the values that name the coupling", "program": "dft"}, "values": {"band_gap_eV": 7.11, "gap_type": "direct", "valence_top_at": "Γ", "conduction_bottom_at": "Γ", "least_direct_gap_eV": 7.11, "band_gap_with_spin_orbit_eV": 7.11}, "structure": {"cell": {"a": 5.744, "b": 9.21, "c": 12.212}, "sites": [["K", "4c", 0, 0.3027, 0.25], ["Y", "4a", 0, 0, 0], ["P", "8f", 0, 0.3574, 0.6293], ["O", "4c", 0, 0.719, 0.25], ["O", "8f", 0, 0.2301, 0.552], ["O", "16h", 0.2197, 0.4486, 0.6242]], "relaxed_in": "r²SCAN", "starting_structure": "a calculated one from the Materials Project"}, "ground_state": {"method": "r²SCAN", "program": "dft", "energy_above_hull_meV_per_atom": 14, "band_gap_eV": 6.03, "magnetic_order": "none"}, "notes_on_the_results": {"notes": ["Spin–orbit coupling doesn't change the gap in r²SCAN on this structure, and so is taken not to change HSE06's."], "on_the_method": {"known_error": "In our tests on 19 crystals other than halides to which it gave over 6 eV, HSE06 missed the measured gap, mostly an edge of absorption, by 0.65 eV on average, and was usually too narrow."}}, "run_times": {"this_property": ["HSE06 single point with band energies (22 atoms, 24 k-points, bands at 2 k-points): 26 s on 16 vCPUs (AMD EPYC).", "r²SCAN+SOC single point with band energies (22 atoms, 32 k-points, with a search for the band edges over many further k-points): 29 s on 16 vCPUs (AMD EPYC).", "Together these used 15 vCPU-minutes.", "Of these, the runs added for a study of the band edges with spin–orbit coupling (methods run: r²SCAN+SOC) used 7.7 vCPU-minutes.", "A calculation may also rest on runs that weren't added for it."]}}